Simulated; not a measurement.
{"formula": "Rb3Nd2HoTe6", "space_group": "C2/m", "property": "band gap", "method": {"name": "HSE06, without phonons or spin–orbit coupling", "program": "our DFT code", "known_error": "In our tests on six semiconductors with 4f electrons in the core, HSE06's gap was narrower than the measured one, mostly an edge of absorption, by 0.35 eV on average and by up to 0.6."}, "notes": ["Spin–orbit coupling, which is left out, may narrow this gap.", "In our tests on 257 tellurides, it took 0.2 eV off the gap in the median, and up to 0.6.", "HSE06's band edges were sought on its k-mesh, at points where the ground state's bands lie at or near their edges, and where its own levels pointed to a narrower gap. So a place that symmetry doesn't fix is usually taken from those bands, and is only rough.", "Real 4f levels can lie within the gap, and absorb light below it.", "The gap with spin–orbit coupling isn't calculated, since our PAW files with 4f electrons in the core are only scalar-relativistic.", "Coordinates of k are in the reciprocal axes of the conventional cell.", "The remaining notes are on the crystal's structure and ground state.", "Nd and Ho are calculated as trivalent, with their 4f electrons held in the core, so those moments and levels are left out. Their PAW files are pslibrary's, regenerated with an added f projector that was set by agreement with VASP."], "values": {"band_gap_eV": 1.92, "gap_type": "indirect", "valence_top_at": "Γ", "conduction_bottom_at": "zone-boundary point k = (0, 1, 0)", "least_direct_gap_eV": 2.51, "least_direct_gap_at": "near k = (0.03, 0.89, −0.04)", "band_gap_with_spin_orbit_eV": null}, "structure": {"cell": {"a": 7.898, "b": 13.68, "c": 8.845, "beta": 107.33}, "sites": [["Rb", "2a", 0, 0, 0], ["Rb", "4g", 0, 0.3304, 0], ["Nd", "4h", 0, 0.1663, 0.5], ["Ho", "2d", 0, 0.5, 0.5], ["Te", "4i", 0.2444, 0, 0.7064], ["Te", "8j", 0.2306, 0.3376, 0.7051]], "relaxed_in": "r²SCAN+rVV10", "starting_structure": "a calculated one from the Alexandria database"}, "ground_state": {"method": "r²SCAN+rVV10", "program": "our DFT code", "energy_above_hull_meV_per_atom": 3, "band_gap_eV": 1.55, "magnetic_order_without_4f_moments": "none"}, "run_times": {"this_property": ["Our DFT code, HSE06 single point with band energies (12 atoms, 3×3×3 k-mesh, bands at 8 k-points): 5.6 min on 16 vCPUs (Intel Xeon)."]}}